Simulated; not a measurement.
{"formula": "Li2TaNbO6", "space_group": "R3", "property": "vacancy", "of": {"defect": "Nb vacancy", "charge": 0}, "method": {"name": "r²SCAN supercell, relaxed in a fixed cell", "program": "our DFT code", "known_error": "In 25 pure metals the vacancy's energy was 0.3 eV from the measured one on average and up to 1.1 eV off, and five vacancies other than O's in compounds with a gap were 0.2 to 1.1 eV too low; no alloy or metallic compound was checked, and of magnetic compounds only two oxides, whose O vacancies were 0.3 and 0.9 eV too high."}, "notes": ["It is in a supercell of 80 atoms that repeats every 10.3 Å.", "In the compound the chemical potential of Nb is at most its element's, and wherever it is lower, the vacancy costs less by as much.", "Only the neutral defect was calculated, though in a crystal with a gap a charged one may cost less.", "The values leave out spin–orbit coupling.", "The remaining notes are on the crystal's structure and ground state.", "In a wide-gap oxide of Ti, V, Nb, Ta, Mo or W, the gap in r²SCAN is typically 0 to 15% below the measured edge of absorption, by our tests."], "caution": "Some of these results are doubtful; see the notes after them.", "values": {"formation_energy_with_its_atom_put_in_its_element_eV": 14.44, "the_same_with_no_atom_moved_eV": 19.77, "element_as": "bcc Nb (space group Im-3m)", "change_of_net_moment_muB": 1.0, "is_lower_by_another_search": true}, "structure": {"cell": {"a": 5.136, "c": 13.84}, "sites": [["Li", "3a", 0, 0, 0], ["Li", "3a", 0, 0, 0.4965], ["Ta", "3a", 0, 0, 0.7152], ["Nb", "3a", 0, 0, 0.2159], ["O", "9b", 0.0456, 0.3437, 0.7814], ["O", "9b", 0.0466, 0.7029, 0.2817]], "relaxed_in": "r²SCAN", "starting_structure": "an ordered model of a disordered alloy, made by putting other elements into a structure from the Materials Project or the Crystallography Open Database and relaxing it with the learned potential PET-OMat"}, "ground_state": {"method": "r²SCAN", "program": "our DFT code", "energy_above_hull_meV_per_atom": 2, "magnetic_order": "none"}, "notes_on_the_results": {"notes": ["Relaxing moves the nearest atoms: 6 O by between 0.93 Å inwards and 0.17 Å outwards. That counts only the distance from the site, and the whole move is up to 1.82 Å. The distances that shorten by 0.4 Å or more, to under 3.6 Å, are 2 O–O from 2.87 to 1.35 Å, 2 Li–Li from 3.73 to 3.32 Å, 1 O–Ta from 4.62 to 3.24 Å, 1 O–Ta from 3.83 to 3.33 Å, 1 Li–O from 3.40 to 2.91 Å, 1 Li–O from 4.60 to 3.00 Å and 9 more, which may include new bonds. One further Li atom moves by 0.7 Å.", "The crystal's gap in r²SCAN is 4.07 eV, and the vacancy leaves 1.0 electrons in it, about 0.4 eV above the valence band, and 1.0 empty states in it, about 2.1 eV above the valence band. Further filled levels lie up to about 0.1 eV above the valence band.", "A learned potential (PET-OMat) gave DFT its first guess. It also pushed the atoms around this vacancy to look for other minima, and found five low ones, of which DFT took the two lowest. One of those led DFT to the form that counts. Such a search can miss a still lower one. Six further starting structures for DFT had a new bond or two between the vacancy's anions. Those gave no clearly lower form. Also relaxed: the same site from a starting structure with bonded anions, 0.72 eV higher (its largest move is O's 1.74 Å and its shortest new contact is O–O at 1.30 Å); the same site from a starting structure with bonded anions, 0.77 eV higher (its largest move is O's 1.86 Å and its shortest new contact is O–O at 1.28 Å); the same site from a starting structure with bonded anions, 1.20 eV higher (its largest move is O's 1.76 Å and its shortest new contact is O–O at 1.30 Å); the same site from a starting structure with bonded anions, 2.42 eV higher; the same site from a starting structure with bonded anions, 3.27 eV higher; the same site from the undistorted crystal, 4.30 eV higher.", "Our separate study of its charges, by VASP in the same functional, gave the neutral vacancy 14.06 eV against its element. So a lower form may have been missed here, though that study's supercell and single k-point may account for a few tenths of an eV."]}, "run_times": {"this_property": ["The learned potential PET-OMat, relaxations of a supercell with a vacancy (79 atoms, 1 defect position): 1.7 min on 16 vCPUs (AMD EPYC).", "Our DFT code, r²SCAN relaxation in a fixed cell, 19 runs (2×2×2 k-mesh): from 27 s (80 atoms, 6 steps) to 2.3 min (79 atoms, spin-polarised, 14 steps) on 16 vCPUs (AMD EPYC), summing to 23 min.", "Our DFT code, r²SCAN single point, 20 runs (79 atoms, spin-polarised): from 19 s (2×2×2 k-mesh) to 94 s (25 k-points) on 16 vCPUs (AMD EPYC), summing to 13 min.", "Our DFT code, r²SCAN single point (10 atoms, 200 k-points): 12 s on 4 vCPUs (AMD EPYC).", "Together these used 9.9 vCPU-hours.", "Its runs, timed or not, include those on the perfect crystal, but not any shared ones behind its element's energy."]}}